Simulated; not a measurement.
{"formula": "Co6GaAl5", "space_group": "Cmmm", "property": "pair of antisites", "of": {"defect": "Al and Ga on each other's sites", "charge": 0}, "method": {"name": "r²SCAN supercell, relaxed in a fixed cell", "program": "dft", "known_error": "It wasn't checked against measurement; in our tests larger cells changed it by up to 0.52 eV, and may change it by more where the two atoms aren't neighbours or leave their sites."}, "notes": ["Two nearby atoms of unlike elements, from among Al, Co and Ga, were exchanged in an antiferromagnetic supercell of 96 atoms that repeats every 10.3 Å, and all atoms were relaxed in the fixed cell.", "An element's sites are numbered in the order in which the structure lists them.", "The remaining notes are on the crystal's structure and ground state.", "r²SCAN can give a metal moments that are too large, or that the real one lacks, and can choose the wrong order."], "caution": "Some of these results are doubtful; see the notes after them.", "values": {"energy_to_exchange_two_nearby_atoms_eV": -0.01}, "structure": {"cell": {"a": 4.032, "b": 12.099, "c": 5.622}, "sites": [["Co", "4k", 0, 0, 0.2498], ["Co", "8n", 0, 0.3334, 0.2501], ["Ga", "2b", 0.5, 0, 0], ["Al", "2c", 0.5, 0, 0.5], ["Al", "4i", 0, 0.1678, 0], ["Al", "4j", 0, 0.1669, 0.5]], "relaxed_in": "r²SCAN", "starting_structure": "a calculated one from the Alexandria database"}, "ground_state": {"method": "r²SCAN", "program": "dft", "energy_above_hull_meV_per_atom": 0, "magnetic_order": "antiferromagnetic"}, "notes_on_the_results": {"notes": ["The cheapest pair is Al2–Ga (2.82 Å), whose exchange takes −0.01 eV. Since that is below zero, the crystal is lower with some atoms exchanged than in this order.", "The mean distance to the atoms that were nearest to each site goes from 2.46 to 2.46 Å with Ga on Al2's site (8 Co) and from 2.46 to 2.46 Å with Al on Ga's site (8 Co).", "A learned potential (PET-OMat) gave DFT its first guesses, and found no other low minimum by pushing the atoms around this pair, leaving aside any in which it goes back. Also relaxed: Al2–Ga (2.91 Å), 0.01 eV higher; Al1–Ga (2.81 Å), 0.01 eV higher; Al3–Ga (4.04 Å), 0.02 eV higher; Al3–Ga (3.98 Å), 0.02 eV higher. Further pairs were relaxed only with that potential, which puts Co1–Ga (2.46 Å), Co2–Ga (2.46 Å), Al1–Co1 (2.46 Å) and 6 more higher, though it can misrank them.", "The remaining notes are on the crystal's structure and ground state.", "In its magnetic order, a distortion strains the crystal by up to 1.5%, which is averaged out in the structure that is given."]}, "run_times": {"this_property": ["The learned potential PET-OMat, relaxations of a supercell with an antisite pair (96 atoms, 14 defect positions): 24 s on 16 vCPUs (Intel Xeon).", "r²SCAN relaxation in a fixed cell, 6 runs (96 atoms, 18 k-points, spin-polarised, 3 steps): 2.9 to 6.4 min each on 16 vCPUs (Intel Xeon), summing to 26 min.", "r²SCAN single point, 2 runs (24 atoms, spin-polarised): 14 s (72 k-points) and 2.2 min (576 k-points) on 16 vCPUs (Intel Xeon).", "r²SCAN single point, 5 runs (96 atoms, 144 k-points, spin-polarised): 13 to 24 min each on 32 vCPUs (Intel Xeon), summing to 89 min.", "Together these used 55 vCPU-hours.", "Its runs, timed or not, include those on the perfect crystal."]}}